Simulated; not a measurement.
{"formula": "LaBiO4", "space_group": "C2/c", "property": "doping limits", "method": {"name": "r²SCAN supercells of the charged native defects, at one k-point, corrected for their size, and set against HSE06's band edges", "program": "VASP 6.6.1, with our DFT code for the band edges and the permittivity, and pydefect 0.10.1 for the correction", "known_error": "Where two crystals' limits differed by 0.75 eV or more, the one with the lower value had reached the higher measured carrier density in 26 of 26 p-type pairs, mostly against three oxides, and 36 of 47 n-type ones, and in wide gaps the limits can be too hopeful by 0.7 eV or more."}, "notes": ["The limits are from vacancies of La, Bi and O; interstitial La, Bi and O; the antisites O on La, O on Bi, La on O, Bi on O, Bi on La and La on Bi. Net charges are in brackets, with any spin. With its electrons paired, each is taken at its usual charges, or, if it has none, at growing charges of both signs, up to one that is too great for it, and beyond 4 only as far as its ions' full charges lead. Unpaired electrons are tried where one of those states has a level for them. A listed state needn't be the defect's stable one anywhere in the gap, and at a high charge may include carriers that the host traps beside it. The supercell has 60 atoms, and its images lie 10.5 Å apart. There, at one mean-value k-point, away from Γ, VASP relaxed 105 defect structures with PBEsol, and then, with r²SCAN, each defect's best at each charge that it held. A relaxation stops, often at its first step in the second functional, once it is predicted to gain under 4 meV more in the first or 8 meV in the second, and that gain is counted. One that runs out of steps may have up to 50 meV left. The size correction (after Kumagai and Oba) uses a static permittivity of 14 to 22 by axis.", "A limit is the Fermi level at which the first of these native defects costs nothing, and says nothing of whether a dopant dissolves or is shallow.", "The remaining notes are on the crystal's structure and ground state.", "The gap in r²SCAN is typically 20 to 30% too narrow, by our tests."], "caution": "Some of these results are doubtful; see the notes after them.", "structure": {"cell": {"a": 7.433, "b": 11.575, "c": 5.333, "beta": 128.98}, "sites": [["La", "4e", 0, 0.139, 0.25], ["Bi", "4e", 0, 0.5952, 0.25], ["O", "8f", 0.159, 0.2882, 0.6624], ["O", "8f", 0.2306, 0.4706, 0.2215]], "relaxed_in": "r²SCAN", "starting_structure": "a calculated one from the Open Quantum Materials Database"}, "values": {"host_band_gap_eV": 2.45, "p_type_limit_above_valence_band_eV": null, "n_type_limit_below_conduction_band_eV": -0.17, "growth_for_these_limits": "the one that needs the least gas"}, "ground_state": {"method": "r²SCAN", "program": "our DFT code", "energy_above_hull_meV_per_atom": 18, "magnetic_order": "none"}, "notes_on_the_results": {"notes": ["Aligned by the mean electrostatic potential, HSE06's valence-band top lies 0.79 eV below r²SCAN's, and its conduction-band bottom 0.27 eV above r²SCAN's, whose gap is 1.40 eV with the supercell's settings. These values leave out spin–orbit coupling, which widens the ground state's gap by 0.03 eV. The chemical potentials are bounded by the crystal's competing phases, calculated in our DFT code with r²SCAN at 0 K, and by O₂ at 1000 K and 1 bar, with free energies from CODATA and the NIST-JANAF tables. Any lower form of its own formula is ignored.", "p-type limit: not settled, since the whole cell rearranged around one form of Bi on O (7+), which might pin first. The structures that did settle put it at 1.05 eV or more, counted from the valence-band top into the gap. With the Fermi level at that value, Bi on La (+, spin 1/2) and Bi on La (2+) cost nothing. This is with chemical potentials, counted from the elements at 0 K, of −9.64 eV for La, −3.30 eV for Bi and 0.00 eV for O, in equilibrium with solid BiO₂ from the Materials Project and solid La₃BiO₇ from Alexandria. By these energies the crystal can't form from O₂ at 1000 K and 1 bar (−1.10 eV for O), so the growth that needs the least of that gas is taken, whether or not it is the best. For p-type doping it is usually the worst. The limit depends on how stable solid La₃BiO₇ really is, for which only a predicted structure was used.", "In that growth, with the Fermi level at the valence-band top, the formation energies, in the order in which the donors would pin it, are −1.05 eV for Bi on La (+, spin 1/2), −2.10 eV for Bi on La (2+), −4.37 eV for Bi on O (5+), −1.75 eV for the O vacancy (2+), −3.99 eV for interstitial Bi (5+), −2.71 eV for interstitial Bi (4+, spin 1/2), −1.99 eV for interstitial Bi (3+), −0.47 eV for the O vacancy (+, spin 1/2), −1.71 eV for Bi on O (4+, spin 1/2), −2.86 eV for Bi on O (7+), −2.42 eV for Bi on O (6+, spin 1/2), −1.53 eV for La on O (5+), −0.59 eV for interstitial La (3+), −0.57 eV for Bi on O (3+), −0.23 eV for La on O (4+, spin 1/2), 1.00 eV for La on O (3+), 1.12 eV for Bi on O (2+, spin 1/2), 2.19 eV for O on La (2+, spin 1/2), 3.00 eV for La on O (2+, spin 1/2), 2.86 eV for Bi on O (+), 2.98 eV for O on Bi (+, spin 1), 3.24 eV for O on La (+, spin 1) and 4.86 eV for La on O (+). Where a defect costs more at a greater charge, by these energies it never takes that charge with the Fermi level in the gap. Bi on La (+, spin 1/2) has 8 O at 2.23 to 2.91 Å, where La had 8 O at 2.42 to 2.73 Å.", "n-type limit: −0.17 eV, counted from the conduction-band bottom into the gap, and so inside the band. Only with the Fermi level there would La on Bi (2−) cost nothing. In a gap this wide, the error in that edge leaves it open whether n-type doping is hindered. This is in the same growth. The limit depends on how stable solid La₃BiO₇ really is, for which only a predicted structure was used.", "In that growth, with the Fermi level at the conduction-band bottom, the formation energies, in the order in which the acceptors would pin it, are 0.33 eV for La on Bi (2−), 1.87 eV for O on Bi (4−, spin 1/2), 1.13 eV for interstitial O (2−), 2.92 eV for O on Bi (5−), 3.75 eV for O on La (6−, spin 1/2), 1.93 eV for O on Bi (3−, spin 1), 3.37 eV for O on La (5−), 2.83 eV for O on La (4−, spin 1/2), 4.52 eV for the Bi vacancy (5−), 2.79 eV for the La vacancy (3−), 2.97 eV for O on La (3−), 1.98 eV for O on Bi (2−, spin 1/2), 4.31 eV for the Bi vacancy (4−, spin 1/2), 1.40 eV for La on Bi (−, spin 1/2), 1.45 eV for interstitial O (−, spin 1/2), 3.15 eV for O on La (2−, spin 1/2), 4.72 eV for Bi on O (3−), 3.75 eV for the La vacancy (2−, spin 1/2), 4.97 eV for Bi on O (2−, spin 1/2), 2.90 eV for O on Bi (−, spin 1), 3.37 eV for O on La (−), 5.14 eV for Bi on O (−) and 6.42 eV for La on O (−). Where a defect costs more at a greater charge, by these energies it never takes that charge with the Fermi level in the gap. La on Bi (2−) has 6 O at 2.23 to 2.66 Å, where Bi had 6 O at 2.03 to 2.32 Å, and lies 0.3 Å off the site.", "HSE06 often falls short in a gap this wide. DD-RSH-CAM, a hybrid whose exact exchange follows the crystal's screening in r²SCAN, puts the band edges 3.4 eV apart, by our DFT code and without spin–orbit coupling. In oxides that is often 0.5 eV or more too wide. With its edges in place of HSE06's, the same defects would give an n-type limit of 0.12 eV. In our tests on four oxides and nitrides, published n-type limits lay within about 0.2 eV of DD-RSH-CAM's, and three p-type ones between the two hybrids'.", "O on La (3+), O on Bi (3+) and O on Bi (2+) are left out, since each doesn't hold that charge here, and takes electrons from the valence band or from distant atoms. O on Bi (7−), O on Bi (6−), La on O (3−) and La on O (2−) are left out, since each doesn't hold that charge here, and gives electrons to the conduction band or to distant atoms. Whether a defect holds a charge was tested only in PBEsol or r²SCAN, so a state that is left out might be held with the Fermi level between r²SCAN's band edge and HSE06's. The n-type limit lies beyond r²SCAN's own band edge, so such a state could pin the Fermi level sooner.", "The remaining notes are on the crystal's structure and ground state.", "The crystal lies 18 meV per atom above another structure of this formula, one from our own calculations in space group P2_1/c."]}, "run_times": {"this_property": ["Our DFT code, r²SCAN single point (12 atoms, 48 k-points): 10 s on 4 vCPUs (AMD EPYC).", "Our DFT code, HSE06 single point with band energies (12 atoms, 90 k-points, bands at 1 k-point): 98 s on 16 vCPUs (AMD EPYC).", "Our DFT code, r²SCAN single point with band energies (12 atoms, 128 k-points, bands at 4 k-points): 13 s on 4 vCPUs (AMD EPYC).", "Our DFT code, r²SCAN DFPT Γ-point phonons, permittivity and Born charges with their ground state (12 atoms, 90 k-points, further k-points of its own for the field's response): 91 s on 16 vCPUs (AMD EPYC).", "pydefect, finite-size charge corrections, 158 runs: 2 to 5 s each on 4 vCPUs, summing to 6.4 min.", "Our DFT code, r²SCAN DFPT permittivity and Born charges with their ground state (12 atoms, 90 k-points, further k-points of its own for the field's response): 47 s on 16 vCPUs (AMD EPYC).", "Our DFT code, RPA@r²SCAN dielectric matrix at one q-point with its ground state (12 atoms, 4 k-points, 744 empty bands, 150 eV screening cutoff): 17 s on 16 vCPUs (AMD EPYC).", "Our DFT code, DD-RSH-CAM single point (12 atoms, 90 k-points): 78 s on 16 vCPUs (AMD EPYC).", "Our DFT code, DD-RSH-CAM's screened stand-in single point with band energies (12 atoms, 90 k-points, bands at 1 k-point): 2.0 min on 16 vCPUs (AMD EPYC).", "Its runs, timed or not, include those on the perfect crystal, and any on an element, but not those behind its hull of competing phases."]}}